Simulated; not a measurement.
{"subject": "A step of wet etching: the Si–O bond of Si(OH)F₂–OSiH₃, attacked in water by HF₂⁻, with no further water molecules", "context": "The cluster is a free molecule that stands for one site of SiO₂, with no lattice to hold it. The etchant is met in buffered and dilute HF. Clusters and etchants are crossed systematically, so this needn't be a workable etch, and one step's rate isn't a film's etch rate.", "cluster_smiles": "O[Si:1](F)(F)[O:2][SiH3]", "etchant_smiles": "[F-:3].F", "numbered_atoms": "1 is the centre, 2 leaves it, and 3 or an atom like it attacks. Protons on N, O, S and halogens are free to move, so the names are of the starting forms.", "total_charge": -1, "method": {"search": "A learned potential (OrbMol-v2), with a correction for the solvent that we fitted to DFT, searched at random for the complexes, intermediates and saddles, with protons passing directly or by way of the other molecules. It kept only paths on which the named etchant breaks the named bond, though a water may bind the centre too, and which leave the cluster's other bonds whole. So an attack by another of the molecules, on another bond or on a capping group may be faster. Most of that search ran on a quicker network that we taught to copy the potential, which then refined the lowest. All structures are closed shells, so no path by way of radicals, or of the solid's own electrons and holes, was searched.", "structures_and_vibrations": "B3LYP-D4 in PySCF, in a C-PCM continuum of water with SMD's radii (but at least 2 Å for metals), then converged the lowest candidates, followed each saddle downhill to both its ends by relaxations in short steps, and gave the vibrations, by differences of its forces. Its basis is def2-SVP on H to F, and def2-TZVP on heavier atoms without the main groups' f functions, with diffuse functions on N, chalcogens and halogens. Every structure, vibration and energy here is from DFT or beyond. ", "energies": "Final energies are single points by PySCF, in the def2-TZVPD basis with density fitting, in SMD's continuum of water at 25 °C, with SMD18's radii for Br and I and at least 2 Å for each metal. Elements past Kr have def2's scalar-relativistic core potentials, and there is no other relativity, no spin–orbit coupling and no counterpoise correction. The second continuum is C-PCM, with 1.2 times the van der Waals radii (1.32 Å for H, and at least 2.4 Å for metals) and no surface tensions. The values in a vacuum are on the same structures. There most ions with two or more negative charges don't bind their last electrons, which only the basis holds in. CCSD(T) is a composite estimate of its basis limit in a vacuum, with ωB97M-V's solvation energy added: Hartree–Fock in quadruple zeta, MP2's correlation extrapolated from triple and quadruple zeta (both by PySCF), and Psi4's DLPNO-CCSD(T) less its local MP2 in triple zeta, with its normal cut-offs, but for a tight one on pairs and looser ones on triples. The bases are jun-cc-pV(n+d)Z for H, B to F and Al to Cl, cc-pwCVnZ for the d block, and aug-cc-pwCVnZ less its highest diffuse shell for the heavier p block, with core potentials from Cu on. The d block's outer cores and the heavier p block's d shells are correlated, and other cores are frozen. On 14 small reactions of ours, the local approximation was 0.014 eV (0.6% of their mean size) from canonical CCSD(T) on average, and at most 0.04 eV (3%), and bound every complex a little too weakly.", "charges_and_bond_orders": "Charges, Wiberg's bond orders (both in intrinsic atomic orbitals) and frontier levels are ωB97M-V's in SMD. Atoms are numbered by their lines in that point's own structure, and angles are in degrees.", "free_energies": "A free energy adds to each method's energy the zero-point and thermal terms of a rigid rotor and harmonic oscillator, with Grimme's free-rotor entropy for soft modes, at 1 mol/L. Each state is the lowest arrangement that was found for it, with no symmetry number or entropy of conformers, so values are for one bond. Changes of conformer and of hydrogen bonds, the moves of protons away from an intermediate's centre or within the reactants' and products' complexes, and a metal's uptake of water are all taken to be fast.", "barriers_and_rates": "The barrier is the largest rise in free energy along the path, from the separate reactants, their complex, or any intermediate that is reached before that rise's top. B3LYP-D4, with estimated thermal terms, judges which minima off the path are so reached. But where such a minimum seemed deep enough to raise the barrier, and its way in lay within about 30 kJ/mol of that top, ωB97M-V at 25 °C settles it for all methods. Every method's barrier is along the path that is lowest by ωB97M-V, which needn't be its own lowest. Rates are Eyring's, with no tunnelling or recrossing. The continuum is that of pure water at 25 °C at every temperature, which is a rough stand-in for a hot or concentrated bath, and its own entropy is counted in the energy. Bringing molecules together costs a gas's entropy here, so a barrier from the separate reactants probably grows too fast with temperature, by roughly 15 kJ/mol in 100 K, and these rates give no reliable activation energy."}, "known_errors": "These calculations missed their check against measurements, in every method. On 31 measured rates of molecules in water, ωB97M-V's barriers are 13 kJ/mol (17%) off on average, which is over a hundredfold in rate. It orders 49 of 53 clearly different pairs of molecules' rates rightly, but its differences are about as far off as the measured ones are large. Against 19 etch rates of Si, Ge and their compounds, each taken as one site's barrier, it's 27 kJ/mol (30%) off, and orders only 16 of 21 clear pairs rightly, so it doesn't predict selectivities. Its 22 activation energies are 30 kJ/mol (51%) too low on average. No molecule tested an oxidation, fluoride's attack on Si, or any bond of Si or Ge but Si–O, and nothing tested HfO₂, ZrO₂, a low-k film or any III–V compound but AlN. For Si–O bonds, ωB97M-V's barriers are 13 kJ/mol (19%) too high on average for four methylsiloxanes with H₃O⁺ and OH⁻, but 30 (30%) too low against six etch rates of silica. The continuum alone hydrates a small ion too weakly, so with few waters the separate reactants lie too high, by tens of kJ/mol where there are none, and the levels above them are too low. The barrier can still be much higher, with so little water to carry a proton or hydrate the group that leaves. In our own tests, three new searches in place of the one, with an earlier and less thorough way of following them up, moved 102 barriers by 4 kJ/mol (6%) on average, 13 of them by over 10, and by at most 26. Converging and vibrating the structures again in a triple-zeta basis on every atom moved 21 smaller cases' barriers by 1.2 kJ/mol (1.4%) on average, and by at most 4. The forces leave out the grid's response. Adding it, on a finer grid, moved 34 structures' free energies by 0.3 kJ/mol on average (0.4% of a typical barrier), and by at most 3.", "separate_reactants": {"about": "The zero of every level is the cluster alone at 1 mol/L, and the etchant together with its waters at 1 mol/L, each in the continuum.", "cluster": {"centre": "Si2", "centre's_charge": 2.09, "centre's_neighbours": [{"atoms": "Si2–O5", "group": "O(Si), which leaves", "length_ang": 1.585, "bond_order": 0.78, "charge": -1.02, "hydrogen_bonds_accepted": 0}, {"atoms": "Si2–O1", "group": "OH", "length_ang": 1.609, "bond_order": 0.79, "charge": -0.91, "hydrogen_bonds_accepted": 0, "angle_from_the_leaving_atom": 111}, {"atoms": "Si2–F3", "group": "F", "length_ang": 1.598, "bond_order": 0.64, "charge": -0.58, "hydrogen_bonds_accepted": 0, "angle_from_the_leaving_atom": 110}, {"atoms": "Si2–F4", "group": "F", "length_ang": 1.598, "bond_order": 0.64, "charge": -0.58, "hydrogen_bonds_accepted": 0, "angle_from_the_leaving_atom": 110}], "highest_filled_eV": -11.554, "lowest_empty_eV": 0.622, "imaginary_modes_counted_as_real_per_cm": ["61i"]}, "etchant_with_its_waters": {"molecules": "HF₂⁻", "highest_filled_eV": -11.583}}, "mechanism": "associative: the centre takes a new group, and the bond breaks afterwards", "lowest_path_found": [{"point": "the reactants' complex", "molecules": "Si₂H₄O₂F₂ + HF₂⁻", "free_energy_at_25_C_kJ_per_mol": {"ωB97M-V": -4.8, "PBE0-D3(BJ)": -5.6, "r²SCAN-D4": -10.9, "LC-ωPBE-D3(BJ)": -0.4, "CCSD(T)": -4.8, "ωB97M-V in C-PCM": -4.6}, "energy_without_thermal_terms_by_ωB97M-V_kJ_per_mol": -45.0, "centre": "Si2", "centre's_charge": 2.06, "centre's_neighbours": [{"atoms": "Si2–O5", "group": "O(Si), which leaves", "length_ang": 1.597, "bond_order": 0.76, "charge": -1.02, "hydrogen_bonds_accepted": 0}, {"atoms": "Si2–O1", "group": "OH", "length_ang": 1.594, "bond_order": 0.85, "charge": -0.95, "hydrogen_bonds_accepted": 0, "angle_from_the_leaving_atom": 117}, {"atoms": "Si2–F3", "group": "F", "length_ang": 1.604, "bond_order": 0.63, "charge": -0.58, "hydrogen_bonds_accepted": 0, "angle_from_the_leaving_atom": 107}, {"atoms": "Si2–F4", "group": "F", "length_ang": 1.601, "bond_order": 0.63, "charge": -0.58, "hydrogen_bonds_accepted": 0, "angle_from_the_leaving_atom": 109}]}, {"point": "saddle 1", "what": "Between the two ends of its descents, Si2–F8 forms.", "unstable_mode_per_cm": "103i", "that_mode_mostly_changes": ["Si2–F8"], "free_energy_at_25_C_kJ_per_mol": {"ωB97M-V": 3.2, "PBE0-D3(BJ)": 11.4, "r²SCAN-D4": 1.5, "LC-ωPBE-D3(BJ)": 13.5, "CCSD(T)": 6.7, "ωB97M-V in C-PCM": 5.3}, "energy_without_thermal_terms_by_ωB97M-V_kJ_per_mol": -43.8, "centre": "Si2", "centre's_charge": 2.04, "centre's_neighbours": [{"atoms": "Si2–O5", "group": "O(Si), which leaves", "length_ang": 1.61, "bond_order": 0.75, "charge": -1.02, "hydrogen_bonds_accepted": 0}, {"atoms": "Si2–O1", "group": "OH", "length_ang": 1.624, "bond_order": 0.78, "charge": -0.91, "hydrogen_bonds_accepted": 0, "angle_from_the_leaving_atom": 121}, {"atoms": "Si2–F3", "group": "F", "length_ang": 1.619, "bond_order": 0.6, "charge": -0.6, "hydrogen_bonds_accepted": 0, "angle_from_the_leaving_atom": 102}, {"atoms": "Si2–F4", "group": "F", "length_ang": 1.604, "bond_order": 0.63, "charge": -0.58, "hydrogen_bonds_accepted": 0, "angle_from_the_leaving_atom": 113}, {"atoms": "Si2–F8", "group": "F", "length_ang": 2.389, "bond_order": 0.14, "charge": -0.65, "hydrogen_bonds_accepted": 1, "angle_from_the_leaving_atom": 80}]}, {"point": "intermediate 1", "what": "an adduct", "molecules": "Si₂H₄O₂F₃⁻ + HF", "free_energy_at_25_C_kJ_per_mol": {"ωB97M-V": -24.1, "PBE0-D3(BJ)": -16.8, "r²SCAN-D4": -25.2, "LC-ωPBE-D3(BJ)": -15.3, "CCSD(T)": -24.8, "ωB97M-V in C-PCM": -23.1}, "energy_without_thermal_terms_by_ωB97M-V_kJ_per_mol": -76.0, "centre": "Si2", "centre's_charge": 2.01, "centre's_neighbours": [{"atoms": "Si2–O5", "group": "O(Si), which leaves", "length_ang": 1.656, "bond_order": 0.68, "charge": -1.03, "hydrogen_bonds_accepted": 0}, {"atoms": "Si2–O1", "group": "OH", "length_ang": 1.689, "bond_order": 0.65, "charge": -0.84, "hydrogen_bonds_accepted": 1, "angle_from_the_leaving_atom": 122}, {"atoms": "Si2–F3", "group": "F", "length_ang": 1.717, "bond_order": 0.49, "charge": -0.65, "hydrogen_bonds_accepted": 0, "angle_from_the_leaving_atom": 92}, {"atoms": "Si2–F4", "group": "F", "length_ang": 1.686, "bond_order": 0.51, "charge": -0.65, "hydrogen_bonds_accepted": 0, "angle_from_the_leaving_atom": 92}, {"atoms": "Si2–F7", "group": "F", "length_ang": 1.641, "bond_order": 0.59, "charge": -0.6, "hydrogen_bonds_accepted": 0, "angle_from_the_leaving_atom": 118}]}, {"point": "saddle 2", "what": "Between the two ends of its descents, Si2–O5 breaks and H13 moves from F8 to O5.", "unstable_mode_per_cm": "112i", "that_mode_mostly_changes": ["Si2–O5"], "free_energy_at_25_C_kJ_per_mol": {"ωB97M-V": 22.9, "PBE0-D3(BJ)": 27.9, "r²SCAN-D4": 15.3, "LC-ωPBE-D3(BJ)": 33.6, "CCSD(T)": 25.0, "ωB97M-V in C-PCM": 24.4}, "energy_without_thermal_terms_by_ωB97M-V_kJ_per_mol": -27.4, "centre": "Si2", "centre's_charge": 2.06, "centre's_neighbours": [{"atoms": "Si2–O5", "group": "OH(Si), which leaves", "length_ang": 2.275, "bond_order": 0.22, "charge": -0.9, "hydrogen_bonds_accepted": 0}, {"atoms": "Si2–O1", "group": "OH", "length_ang": 1.603, "bond_order": 0.84, "charge": -0.94, "hydrogen_bonds_accepted": 0, "angle_from_the_leaving_atom": 84}, {"atoms": "Si2–F3", "group": "F", "length_ang": 1.63, "bond_order": 0.59, "charge": -0.61, "hydrogen_bonds_accepted": 0, "angle_from_the_leaving_atom": 176}, {"atoms": "Si2–F4", "group": "F", "length_ang": 1.604, "bond_order": 0.62, "charge": -0.58, "hydrogen_bonds_accepted": 0, "angle_from_the_leaving_atom": 81}, {"atoms": "Si2–F7", "group": "F", "length_ang": 1.608, "bond_order": 0.62, "charge": -0.58, "hydrogen_bonds_accepted": 0, "angle_from_the_leaving_atom": 81}], "other_changing_bonds": [{"atoms": "O5–H13", "length_ang": 1.042, "bond_order": 0.62}, {"atoms": "F8–H13", "length_ang": 1.402, "bond_order": 0.21}]}, {"point": "the products' complex", "molecules": "SiHOF₄⁻ + SiH₄O", "free_energy_at_25_C_kJ_per_mol": {"ωB97M-V": -39.1, "PBE0-D3(BJ)": -29.4, "r²SCAN-D4": -40.7, "LC-ωPBE-D3(BJ)": -26.5, "CCSD(T)": -41.5, "ωB97M-V in C-PCM": -34.6}, "energy_without_thermal_terms_by_ωB97M-V_kJ_per_mol": -93.7, "centre": "Si2", "centre's_charge": 2.06, "centre's_neighbours": [{"atoms": "Si2–O5", "group": "OH(Si), which leaves", "length_ang": 3.856, "bond_order": 0, "charge": -0.94, "hydrogen_bonds_accepted": 0}, {"atoms": "Si2–O1", "group": "OH", "length_ang": 1.669, "bond_order": 0.69, "charge": -0.88, "hydrogen_bonds_accepted": 1}, {"atoms": "Si2–F3", "group": "F", "length_ang": 1.637, "bond_order": 0.59, "charge": -0.61, "hydrogen_bonds_accepted": 0}, {"atoms": "Si2–F4", "group": "F", "length_ang": 1.637, "bond_order": 0.59, "charge": -0.61, "hydrogen_bonds_accepted": 0}, {"atoms": "Si2–F7", "group": "F", "length_ang": 1.685, "bond_order": 0.52, "charge": -0.64, "hydrogen_bonds_accepted": 0}, {"atoms": "Si2–F8", "group": "F", "length_ang": 1.695, "bond_order": 0.52, "charge": -0.65, "hydrogen_bonds_accepted": 0}]}], "barrier": {"at_25_C_kJ_per_mol": {"ωB97M-V": 47.0, "PBE0-D3(BJ)": 44.7, "r²SCAN-D4": 40.5, "LC-ωPBE-D3(BJ)": 48.9, "CCSD(T)": 49.8, "ωB97M-V in C-PCM": 47.5}, "range_over_the_methods_kJ_per_mol": 9.3, "that_range_as_percent_of_ωB97M-V's_barrier": 20, "by_ωB97M-V_it_runs": "from intermediate 1 to saddle 2", "its_parts_by_ωB97M-V_kJ_per_mol": {"energy_in_a_vacuum": 37.5, "the_continuum": 11.1, "zero_point_energy": -3.5, "thermal_enthalpy": -1.7, "minus_T_times_entropy": 3.6}, "the_same_rise_by_the_structures'_B3LYP-D4_kJ_per_mol": 48.2}, "rates": [{"celsius": 25, "barrier_by_ωB97M-V_kJ_per_mol": 47.0, "log10_of_the_rate_per_second_with_1_mol_per_L_of_etchant": {"ωB97M-V": 4.6, "PBE0-D3(BJ)": 5.0, "r²SCAN-D4": 5.7, "LC-ωPBE-D3(BJ)": 4.2, "CCSD(T)": 4.1, "ωB97M-V in C-PCM": 4.5}, "log10_of_the_dilute_rate_constant_from_the_separate_reactants_by_ωB97M-V_L_per_mol_s": 8.8}, {"celsius": 80, "barrier_by_ωB97M-V_kJ_per_mol": 47.6, "log10_of_the_rate_per_second_with_1_mol_per_L_of_etchant": {"ωB97M-V": 5.8, "PBE0-D3(BJ)": 6.2, "r²SCAN-D4": 6.8, "LC-ωPBE-D3(BJ)": 5.5, "CCSD(T)": 5.4, "ωB97M-V in C-PCM": 5.8}}], "ways_into_side_wells": [{"from": "intermediate 1", "to": "an adduct", "point": "saddle 3", "what": "Between the two ends of its descents, Si2–F7 forms and H13 moves from F7 to O1.", "unstable_mode_per_cm": "348i", "that_mode_mostly_changes": ["F7–H13", "O1–H13"], "free_energy_at_25_C_kJ_per_mol": {"ωB97M-V": 41.3, "PBE0-D3(BJ)": 52.2, "r²SCAN-D4": 35.8, "LC-ωPBE-D3(BJ)": 51.8, "CCSD(T)": 49.2, "ωB97M-V in C-PCM": 46.1}, "energy_without_thermal_terms_by_ωB97M-V_kJ_per_mol": -10.8, "centre": "Si2", "centre's_charge": 2.0, "centre's_neighbours": [{"atoms": "Si2–O5", "group": "O(Si), which leaves", "length_ang": 1.653, "bond_order": 0.66, "charge": -1.04, "hydrogen_bonds_accepted": 0}, {"atoms": "Si2–O1", "group": "OH₂", "length_ang": 1.851, "bond_order": 0.43, "charge": -0.74, "hydrogen_bonds_accepted": 0, "angle_from_the_leaving_atom": 101}, {"atoms": "Si2–F3", "group": "F", "length_ang": 1.665, "bond_order": 0.55, "charge": -0.63, "hydrogen_bonds_accepted": 0, "angle_from_the_leaving_atom": 97}, {"atoms": "Si2–F4", "group": "F", "length_ang": 1.653, "bond_order": 0.58, "charge": -0.61, "hydrogen_bonds_accepted": 0, "angle_from_the_leaving_atom": 105}, {"atoms": "Si2–F7", "group": "F", "length_ang": 2.359, "bond_order": 0.17, "charge": -0.69, "hydrogen_bonds_accepted": 1, "angle_from_the_leaving_atom": 166}, {"atoms": "Si2–F8", "group": "F", "length_ang": 1.666, "bond_order": 0.54, "charge": -0.62, "hydrogen_bonds_accepted": 0, "angle_from_the_leaving_atom": 99}], "other_changing_bonds": [{"atoms": "O1–H13", "length_ang": 1.098, "bond_order": 0.54}, {"atoms": "F7–H13", "length_ang": 1.299, "bond_order": 0.27}]}], "net_reaction": {"about": "That bond's reaction with the neutral reagent, between separate molecules in the continuum with no explicit water, each at 1 mol/L but for water, which is pure. Against eight measured equilibria, ωB97M-V's net reactions are 28 kJ/mol (109%) too favourable for the four in which HF replaces a borate's OH, and 6 (47%) off on average for the rest. Against the NBS tables (Wagman et al., J. Phys. Chem. Ref. Data 11, Suppl. 2, 1982), ωB97M-V in SMD hydrates a lone HF 14 kJ/mol (43%) too weakly, and a water 4 kJ/mol (16%) too strongly, which by itself makes the side with HF too high.", "smiles": "F + O[Si](F)(F)O[SiH3] >> O[SiH3] + O[Si](F)(F)F", "free_energy_at_25_C_kJ_per_mol": {"ωB97M-V": -18.7, "PBE0-D3(BJ)": -17.5, "r²SCAN-D4": -22.7, "LC-ωPBE-D3(BJ)": -14.8, "CCSD(T)": -18.5, "ωB97M-V in C-PCM": -15.3}, "energy_without_thermal_terms_by_ωB97M-V_kJ_per_mol": -12.4}, "other_saddles_or_held_points": {"about": "These are the structures' own B3LYP-D4 energies, with no thermal terms, above the reactants' complex. None is on the paths above.", "list": [{"between": ["the products' complex", "an adduct"], "is_a_saddle": true, "energy_kJ_per_mol": 12.5, "changing_bonds_ang": ["Si–O 2.57"]}, {"between": ["an adduct", "an adduct"], "is_a_saddle": true, "energy_kJ_per_mol": 52.9, "changing_bonds_ang": ["O–H 1.27", "O–H 1.18"]}]}, "starts_in_the_search": 14154, "series": ["Si–OSiH₃, with OH or F on the centre, in which what changes is the number of F groups on the centre", "Si(OH)F₂–OSiH₃ with each etchant"], "structures_ang": {"the separate cluster": ["O -1.799 0.250 1.042", "Si -0.204 0.268 1.256", "F 0.288 1.692 1.790", "F 0.234 -0.749 2.408", "O 0.548 -0.094 -0.092", "Si 0.784 -0.392 -1.704", "H -2.414 0.453 1.764", "H -0.520 -0.711 -2.328", "H 1.712 -1.537 -1.819", "H 1.371 0.819 -2.318"], "the reactants' complex": ["O 1.061 -1.713 -0.448", "Si 1.498 -0.516 0.509", "F 1.374 -0.918 2.057", "F 3.068 -0.279 0.302", "O 0.737 0.874 0.312", "Si -0.342 1.900 -0.409", "F -1.357 -2.130 -0.743", "F -2.290 -0.622 0.770", "H 0.066 -1.920 -0.600", "H -1.049 1.195 -1.500", "H 0.426 3.040 -0.960", "H -1.293 2.382 0.614", "H -1.899 -1.293 0.096"], "saddle 1": ["O -0.328 1.566 -1.765", "Si 0.246 1.461 -0.249", "F 1.182 2.780 -0.207", "F -0.802 1.828 0.910", "O 1.273 0.295 0.173", "Si 1.339 -1.349 0.402", "F -2.859 -0.859 1.178", "F -1.210 -0.427 -0.405", "H -0.947 0.844 -1.968", "H 0.426 -1.779 1.483", "H 2.736 -1.620 0.821", "H 1.068 -2.079 -0.855", "H -2.124 -0.660 0.483"], "intermediate 1": ["O -1.366 1.114 0.263", "Si 0.097 0.417 0.737", "F -0.738 -1.043 1.083", "F 0.840 1.903 0.454", "O 1.101 -0.347 -0.337", "Si 1.248 -1.889 -0.899", "F 0.570 0.482 2.307", "F -1.893 3.402 -0.473", "H -2.140 0.531 0.303", "H 1.561 -2.839 0.197", "H 2.369 -1.888 -1.869", "H 0.012 -2.330 -1.592", "H -1.662 2.486 -0.175"], "saddle 2": ["O -1.817 1.099 -0.682", "Si -0.676 0.316 -1.491", "F -1.099 0.724 -3.012", "F -0.739 -1.276 -1.680", "O 0.035 -0.319 0.574", "Si 1.572 -0.750 1.021", "F 0.835 0.861 -1.555", "F -1.700 0.835 1.803", "H -1.859 1.058 0.333", "H 1.519 -1.524 2.286", "H 2.431 0.443 1.224", "H 2.130 -1.586 -0.065", "H -0.632 0.118 1.244"], "the products' complex": ["O -0.969 -1.180 -0.010", "Si -0.475 -1.027 1.577", "F -1.000 0.198 2.527", "F 0.584 -2.075 2.254", "O -0.098 0.449 -1.966", "Si 1.018 1.607 -1.595", "F 0.809 -0.069 1.053", "F -1.761 -1.989 2.117", "H -1.776 -1.696 -0.149", "H 2.338 1.031 -1.236", "H 1.175 2.414 -2.830", "H 0.562 2.497 -0.496", "H -0.406 -0.160 -1.246"], "saddle 3": ["O -1.046 0.341 -1.387", "Si 0.501 0.622 -0.411", "F 0.022 2.211 -0.276", "F 2.081 1.079 -0.252", "O 0.032 0.134 1.097", "Si -0.178 -1.281 1.902", "F 0.626 1.182 -2.699", "F 0.979 -0.853 -1.019", "H -1.759 0.968 -1.176", "H -0.730 -0.961 3.239", "H -1.130 -2.164 1.181", "H 1.111 -1.999 2.067", "H -0.508 0.721 -2.265"]}, "run_times": ["search by a learned potential (OrbMol-v2) plus a model of solvation, 2 runs (3 to 13 atoms): 32 to 980 s each on 16 vCPUs (AMD EPYC, Intel Xeon).", "convergence of saddles, with the descents to their ends, by B3LYP-D4 in C-PCM water, in PySCF, 5 runs (13 atoms): 175 to 406 s each on 4 vCPUs (AMD EPYC, Intel Xeon).", "relaxation of the lowest candidates by B3LYP-D4 in C-PCM water, in PySCF, 9 runs (2 to 13 atoms): 12 to 511 s each on 4 vCPUs (AMD EPYC, Intel Xeon).", "vibrations by B3LYP-D4 in C-PCM water, in PySCF, 6 runs (13 atoms): 122 to 175 s each on 16 vCPUs (AMD EPYC, Intel Xeon).", "def2-TZVPD single points in PySCF, in four functionals in SMD water, and in ωB97M-V also in C-PCM and a vacuum, 12 runs (2 to 13 atoms): 11 to 307 s each on 4 vCPUs (AMD EPYC, Intel Xeon).", "search by a learned potential (OrbMol-v2) plus a model of solvation, 5 runs (2 to 10 atoms): 11 to 237 s each on 4 vCPUs (AMD EPYC, Intel Xeon).", "vibrations by B3LYP-D4 in C-PCM water, in PySCF, 5 runs (2 to 10 atoms): 6 to 150 s each on 4 vCPUs (AMD EPYC, Intel Xeon)."]}